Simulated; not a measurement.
{"formula": "CaHfO3", "space_group": "I4/mcm", "property": "relaxed structure and formation energy", "method": {"name": "r²SCAN", "program": "dft", "known_error": "On oxides and halides in our tests, it missed measured formation enthalpies by 0.07 eV per atom and volumes by 1% on average. Its competing phases and elements may have used any of our builds. Put on one zero, their energies agreed within 0.13 meV per atom in nine of ten, but about one magnetic run in fifty ended in another state."}, "notes": ["A learned potential took the relaxation's first steps, and DFT finished it. No distortion of lower symmetry was looked for, except any that an order of spins or orbitals brings, so the crystal may be unstable against one.", "The values with spin–orbit coupling rest on a further run, with no atom moved. All the others leave it out.", "The hull is built from a list of measured and predicted phases of these elements, in the same method. Most of those were relaxed by a learned potential and then loosely by DFT, which in a few left the potential's cell as it was.", "In our tests the cohesive energies of 22 transition metals missed by 0.4 eV per atom on average, and a compound carries its elements' errors in proportion.", "A label such as O1 counts that element's sites, in the structure's order.", "The formation energy is relative to fcc Ca, hcp Hf and O₂ molecules.", "The gap in r²SCAN is typically 20 to 30% too narrow, by our tests.", "With spin–orbit coupling a gap in r²SCAN is usually too narrow, so it needn't be nearer the real one than the gap without."], "values": {"formation_energy_eV_per_atom": -3.59, "energy_above_hull_meV_per_atom": 64, "cohesive_energy_eV_per_atom": 6.98, "band_gap_eV": 4.72, "gap_is_direct": true, "least_direct_gap_eV": 4.72, "density_g_per_cm3": 6.84, "volume_Å3_per_atom": 12.94, "magnetic_order": "none", "formation_energy_with_spin_orbit_eV_per_atom": -3.588, "band_gap_with_spin_orbit_eV": 4.6, "least_direct_gap_with_spin_orbit_eV": 4.6, "dimensions_of_bonding": 3, "is_polar": false, "nearest_neighbours_Å": {"Hf–O": 2.05, "Ca–O": 2.48}, "neighbours": {"Ca": "8 O (4 at 2.48 and 4 at 2.81 Å) [4 more O at 3.29 Å]", "Hf": "6 O (2 at 2.05 and 4 at 2.07 Å) [HfO₆ octahedron]", "O1": "2 Hf at 2.05 Å (180° apart) and 4 Ca at 2.81 Å", "O2": "2 Hf at 2.07 Å (147° apart) and 2 Ca at 2.48 Å"}, "shortest_distances_of_other_pairs_Å": {"Ca–Hf": 3.48, "Ca–Ca": 3.98, "Hf–Hf": 3.98}, "lowest_mixture_of_other_formulas": [{"formula": "Ca2HfO4", "space_group": "Pbam", "share_of_atoms": 0.583, "formation_energy_eV_per_atom": -3.527, "structure_is_from": "the Materials Project"}, {"formula": "Ca2Hf7O16", "space_group": "R-3", "share_of_atoms": 0.417, "formation_energy_eV_per_atom": -3.739, "structure_is_from": "the Materials Project"}], "energy_above_that_mixture_meV_per_atom": 26}, "measured": ["Measured on CaHfO3 (Pnma): formation enthalpy -433 kcal/mol (298 K).", "Measured on CaHfO3 (Pnma): formation enthalpy -425.1 kcal/mol (298 K)."], "structure": {"cell": {"a": 5.623, "c": 8.185}, "sites": [["Ca", "4b", 0, 0.5, 0.25], ["Hf", "4c", 0, 0, 0], ["O", "4a", 0, 0, 0.25], ["O", "8h", 0.1758, 0.6758, 0]], "relaxed_in": "r²SCAN", "before_relaxation": {"source": "a calculated one from the Open Quantum Materials Database", "space_group": "I4/mcm", "cell": {"a": 5.599, "c": 8.17}, "sites": [["Ca", "4b", 0, 0.5, 0.25], ["Hf", "4c", 0, 0, 0], ["O", "4a", 0, 0, 0.25], ["O", "8h", 0.1746, 0.6746, 0]]}}, "notes_on_the_results": {"notes": ["Through its 8 O, Ca shares edges with 6 Ca and 8 Hf, and corners with 4 Ca. Through its 6 O, Hf shares edges with 8 Ca, and corners with 6 Hf (Hf–O–Hf 147 to 180°).", "The crystal lies 64 meV per atom above another structure of this formula, one from the Materials Project in space group Pnma. That structure has a formation energy of −3.654 eV per atom and 12.7 Å³ per atom, and is listed with 20 atoms in its primitive cell. On its own mesh of k-points, that structure's gap is 5.0 eV in r²SCAN.", "The relaxed crystal is itself among the listed phases, one built by analogy with a form of SrHfO₃.", "No moments survive from a start with parallel spins.", "The band gap is direct, at Γ."]}, "run_times": {"relaxation_and_ground_state": ["The learned potential PET-MAD, first guess at the structure, which DFT may not use (10 atoms): 13 s on 4 vCPUs (AMD EPYC).", "r²SCAN single point, 3 runs (10 atoms): from 5 s (75 k-points) to 9 s (7×7×7 k-mesh) on 4 vCPUs (AMD EPYC), summing to 20 s.", "r²SCAN relaxation (10 atoms, 75 k-points, 4 steps): 7 s on 4 vCPUs (AMD EPYC).", "r²SCAN single point with band energies, 2 runs (10 atoms, 75 k-points): 7 s (bands at 20 k-points) and 9 s (bands at 61 k-points) on 4 vCPUs (AMD EPYC).", "r²SCAN+SOC single point with band energies (10 atoms, 75 k-points, bands at 8 k-points): 11 s on 4 vCPUs (AMD EPYC).", "r²SCAN+SOC single point with band energies (10 atoms, 75 k-points, with a search for the band edges over many further k-points): 17 s on 16 vCPUs (AMD EPYC).", "Together these used 9.0 vCPU-minutes."]}}